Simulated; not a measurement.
{"formula": "ThPtGa", "space_group": "P-62m", "property": "phonon-limited electrical resistivity", "method": {"name": "Harmonic phonons and their coupling to the electrons by linear response in PBEsol, with spin–orbit coupling, and then the Boltzmann equation, whose result our own script scales to the converged plasma energy", "program": "dft", "known_error": "In our tests on 16 heavy metals it gave 0.6 to 1.3 times the measured resistivities, and typically 0.85 times."}, "notes": ["The mesh of phonons stands for a supercell 12 Å wide. The electrons' smearing of 0.4 eV, with which the phonons were calculated, can hide a weak charge-density wave. For the sums over the Fermi surface, the phonons and their coupling were interpolated onto a much denser mesh.", "The resistivity that is given without an axis is the inverse of the conductivity's mean over directions, the mean free path is a mean too, and the plasma energy a root mean square.", "In our tests on 19 superconductors, which were without spin–orbit coupling, λ in PBEsol missed the value inferred from experiment by a factor of 1.4 on average.", "It's in PBEsol since we don't run r²SCAN's linear response with spin–orbit coupling."], "caution": "Some of these results are doubtful; see the notes after them.", "values": {"resistivity_300K_microohm_cm": 40, "resistivity_by_axis_300K_microohm_cm": {"a": 50, "c": 28}, "resistivity_rise_300K_percent_per_K": 0.34, "resistivity_77K_microohm_cm": 8.1, "resistivity_of_8nm_wire_along_best_of_three_axes_300K_microohm_cm": 46, "current_weighted_mean_free_path_300K_nm": 11, "drude_lifetime_300K_fs": 18, "electronic_thermal_conductivity_by_wiedemann_franz_300K_W_per_m_K": 18, "plasma_energy_eV": 2.6, "plasma_energy_by_axis_eV": {"a": 2.3, "c": 3.3}, "root_mean_square_fermi_speed_1e6_m_per_s": 0.39, "states_of_both_spins_at_fermi_level_per_eV_per_atom": 0.36, "electron_phonon_coupling_lambda": 0.25, "transport_electron_phonon_coupling": 0.26, "phonon_energy_below_which_half_of_the_transport_coupling_lies_meV": 11, "phonon_energy_below_which_half_of_the_resistivity_at_77K_lies_meV": 10}, "structure": {"cell": {"a": 7.347, "c": 4.092}, "sites": [["Th", "3f", 0.4146, 0, 0], ["Pt", "1a", 0, 0, 0], ["Pt", "2d", "1/3", "2/3", 0.5], ["Ga", "3g", 0.7609, 0, 0.5]], "relaxed_in": "r²SCAN", "starting_structure": "a calculated one from the Materials Project"}, "ground_state": {"method": "r²SCAN", "program": "dft", "energy_above_hull_meV_per_atom": 0, "magnetic_order": "none"}, "notes_on_the_results": {"notes": ["The values aren't for the structure given, but for the one to which it relaxes again in PBEsol without spin–orbit coupling, where its volume is 2.8% smaller.", "In μΩ cm, the resistivity is 1207 times the transport coupling, λ_tr, over the square of the plasma energy in eV, times 0.98 for how fully 300 K excites the phonons, and times 0.90 for the rest: the current favours the states that scatter least, and the bands change within kT of the Fermi level. The rise with temperature and the value at 77 K are by Ziman's formula, which at 77 K lay 10 to 80% above the full Boltzmann equation in our tests.", "The wire is a square one along c, the best of three directions at right angles, whose walls scatter every electron diffusely. Wires in other directions may differ: in our two tests on cubic metals, they gave up to 7% more in NiAl, and about twice as much in ReO₃.", "The mean free path isn't scaled to the converged plasma energy, and its convergence with the mesh for the Fermi surface wasn't checked. With an eighth of the points on the mesh for the Fermi surface, the resistivity comes out 1% lower, and the wire's differs by 1%. The full mesh's density of states is within 3% of the converged one. The phonons' own mesh wasn't refined. At q = (0, 0, 0.5) and q = (0.5, 0, 0.5) in the reciprocal axes of the cell that is given, where a distortion would double the primitive cell, the phonons are merely interpolated, so an instability there could be missed.", "The remaining notes are on the crystal's structure and ground state.", "Learned potentials relaxed some other structures of this formula and put them higher, and DFT didn't calculate them, so one may still be lower."]}, "run_times": {"this_property": ["PBEsol single point, 2 runs (9 atoms): 9 s (54 k-points) and 17 s (588 k-points) on 4 vCPUs (Intel Xeon).", "PBEsol relaxation (9 atoms, 225 k-points, 5 steps): 15 s on 4 vCPUs (Intel Xeon).", "PBEsol+SOC DFPT electron–phonon coupling with its ground state, Boltzmann resistivity and Eliashberg equations (9 atoms, 324 k-points, 12-point q-mesh, 6,144-point fine k- and q-mesh): 53 min on 60 vCPUs (Intel Xeon).", "Together these used 53 vCPU-hours."]}}